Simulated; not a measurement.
{"formula": "Ca3MnN4", "space_group": "Pnma", "property": "electric field gradients and quadrupole couplings", "method": {"name": "r²SCAN", "program": "dft", "known_error": "In our tests on 74 crystals, none a known magnet or with a U, 83 quadrupole couplings lay typically 10% from the measured ones, but small ones can be far off, and in four salts with nearly degenerate d orbitals Fe's Mössbauer splittings were mostly 1.6 to 3 times too large."}, "notes": ["The gradients are for atoms at rest. Vzz is the tensor's principal value of largest size. A coupling is the size of eQVzz/h, for the isotope's tabulated quadrupole moment Q (Stone, IAEA, INDC(NDS)-0833, 2021). A site's number counts its element's sites in the structure's order.", "The gradients are those of the magnetic state, whose order, uneven filling of the orbitals or slight distortion can give a site a gradient or an asymmetry that the structure's symmetry forbids. Where it makes a site's atoms differ, the largest is given. An NQR line leaves out the hyperfine field of that order, which would split it.", "The remaining notes are on the crystal's structure and ground state.", "r²SCAN can give a metal moments that are too large, or that the real one lacks, and can choose the wrong order."], "caution": "Some of these results are doubtful; see the notes after them.", "values": {"sites": {"Ca1": {"Vzz_1e21_V_per_m2": -3.65, "asymmetry": 0.88, "isotope": "43Ca", "quadrupole_coupling_size_MHz": 3.6, "highest_NQR_line_MHz": 0.707}, "Ca2": {"Vzz_1e21_V_per_m2": 3.63, "asymmetry": 0.71, "isotope": "43Ca", "quadrupole_coupling_size_MHz": 3.58, "highest_NQR_line_MHz": 0.727}, "Mn": {"Vzz_1e21_V_per_m2": -3.1, "asymmetry": 0.47, "Vzz_axis": "at 40° to its shortest bond (to N)", "isotope": "55Mn", "quadrupole_coupling_size_MHz": 24.8, "highest_NQR_line_MHz": 7.14}, "N1": {"Vzz_1e21_V_per_m2": 1.84, "asymmetry": 0.16, "isotope": "14N", "quadrupole_coupling_size_MHz": 0.908, "highest_NQR_line_MHz": 0.717}, "N2": {"Vzz_1e21_V_per_m2": -0.36, "asymmetry": 0.58, "isotope": "14N", "quadrupole_coupling_size_MHz": 0.176, "highest_NQR_line_MHz": 0.157}, "N3": {"Vzz_1e21_V_per_m2": 1.0, "asymmetry": 0.93, "isotope": "14N", "quadrupole_coupling_size_MHz": 0.493, "highest_NQR_line_MHz": 0.484}}}, "structure": {"cell": {"a": 7.02, "b": 8.268, "c": 7.37}, "sites": [["Ca", "4c", 0.1461, 0.25, 0.0547], ["Ca", "8d", 0.0572, 0.5436, 0.2825], ["Mn", "4c", 0.2154, 0.25, 0.509], ["N", "4c", 0.192, 0.25, 0.7449], ["N", "4c", 0.4921, 0.25, 0.0861], ["N", "8d", 0.1685, 0.5747, 0.953]], "relaxed_in": "r²SCAN", "starting_structure": "a calculated one from the Alexandria database"}, "ground_state": {"method": "r²SCAN", "program": "dft", "energy_above_hull_meV_per_atom": 31, "magnetic_order": "ferromagnetic"}, "notes_on_the_results": {"notes": ["By Löwdin's projections, Mn's d orbitals hold 5.44 electrons, and dxy + dx²−y² − (dxz + dyz)/2 − dz² is −0.14, with z along the axis of Vzz. These counts move charge from anions to cations, so they compare only between sites with like neighbours, and to about 0.03 electron. A positive imbalance makes Vzz more positive, but uneven p orbitals, which aren't counted, often outweigh it.", "At Ca1, Ca2, N1, N2 and N3, a coarser mesh of k-points may change the gradient by up to a quarter, or by 0.04 × 10²¹ V/m² where it is small.", "Where the asymmetry is near 1, Vzz's sign and axis say little.", "The remaining notes are on the crystal's structure and ground state.", "Without a U, r²SCAN may turn an insulating nitride with moments into a metal: in our tests HSE06 opened a gap of over 0.3 eV in 12 of 40 such metals."]}, "run_times": {"this_property": ["r²SCAN single point with electric field gradients, 2 runs (32 atoms, spin-polarised): 56 s (128 k-points) and 83 s (240 k-points) on 16 vCPUs (AMD EPYC).", "r²SCAN single point (32 atoms, 240 k-points, spin-polarised): 1.8 min on 16 vCPUs (AMD EPYC).", "Together these used 65 vCPU-minutes."]}}